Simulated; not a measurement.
{"step": "SiBr2CH3* → SiBrCH3* + Br*", "face": "Mo(110)", "about": "Part of a network of reactions for the thermal atomic layer deposition of Mo on itself. The slab was cut from the crystal at rev-vdW-DF2's lattice (a = 3.149 Å), and is 6.7 Å thick, with its lowest 50% of atoms held. In rev-vdW-DF2's tests of this slab with Cl, CO and an adatom, a finer k-mesh than the energies' moved an energy of adsorption by up to 0.03 eV (1.5%), a wider cell (where the site was the same) by 0.02 eV (0.8%), and more held layers by 0.02 eV (0.9%), where the percentages are of those energies' mean size. ", "method": "Plane-wave PAW DFT in our DFT code. rev-vdW-DF2 made the structures and vibrations, from starts that learned potentials proposed, and r²SCAN+rVV10, optB88-vdW and RPBE are single points on those structures. optB88-vdW is close kin to rev-vdW-DF2, so their agreement shows little, and RPBE has no dispersion, so it binds large fragments too weakly. A star marks what is adsorbed. Each fragment is alone in its cell on a clean face, where a film that grows is crowded and rough. Energies are electronic, with no zero-point energy unless they say so. The slab is Mo64, with its lowest 32 atoms held, in a cell of 1.12 nm² by 25 Å, with a dipole correction. Its k-mesh is 2×2 shifted for structures and 3×3 for energies, which are extrapolated from a Gaussian smearing of 0.2 eV. Each energy had a search for lower electronic states. rev-vdW-DF2's also tested for a magnet, and the other methods have spin only where it found one. Wavenumbers are with the slab held still, so by the reduced mass the stretch of a bond to one of its atoms is too low, by up to about half where that atom is much the lighter. Reactants and products are each at their lowest found, and apart, from runs that aren't among those timed here. Atoms count as bonded within 1.22 times the sum of their covalent radii plus 0.1 Å, and hollows of different stacking aren't told apart.", "search": "The learned potential PET-MAD began 18 scans and 40 guesses with the bonds half made, and refined the lowest, which it also tried at 24 other places. Another learned potential climbed from 32 copies of the lowest tops. DFT tried 3 of the lowest paths, and a lower one may exist. Moves between sites and conformers are taken to be faster than the step. One calculator jumped between all these structures, which is the likely cause of any warning on its trajectory's energy.", "known_errors": ["Against 15 barriers of small molecules on Ru, Rh, Ir and NiAl, derived from measurements (three are those of functionals that match molecular beams, one of them RPBE), the mean absolute error was 0.41 eV (46% of the mean size) in rev-vdW-DF2, 0.50 (55%) in r²SCAN+rVV10, 0.35 (39%) in optB88-vdW and 0.16 (18%) in RPBE. On average rev-vdW-DF2 put the 7 from the gas 0.56 eV (77%) too low, the 5 splittings on the surface 0.29 eV (31%) too low and the 3 recombinations 0.28 eV (22%) too high. In rev-vdW-DF2, 29 differences between them of over 0.2 eV (0.87 on average) were 58% off, and 86% had the right sign. So rev-vdW-DF2 missed our pass mark (0.2 eV and 25%, with differences under 50% off and 85% right in sign). RPBE met it. Trends between faces are barely tested. No measured case had a halogen, a precursor or a large ligand, or was on Mo or a silicide.", "A random 162 steps were searched again on PET-MAD alone, about three times as hard and from another seed. In rev-vdW-DF2 its top was over 0.1 eV lower (about 14% of a typical barrier) in 24, and that much higher in 11. Only 10 of the lower ones were converged saddles that lead to the products, and those were at most 0.5 eV lower.", "As a test of the program alone, VASP made r²SCAN+rVV10 single points on the same structures for 1099 steps of smaller fragments without spin. Its barriers differed from our DFT code's by a mean 0.004 eV (0.6% of their mean size), and by at most 0.03."], "outcome": "The top is a saddle that was converged on DFT's forces, with a negative curvature along its mode. DFT relaxations from its two sides gave the structures before and after it. Those could stop at 0.05 eV/Å, so either may be a shelf and no true minimum.", "top_above_the_reactants_eV": {"rev-vdW-DF2": 0.12, "r²SCAN+rVV10": 0.13, "optB88-vdW": 0.12, "RPBE": 0.1, "range": "0.03 eV, 26% of their mean size (0.01 eV without RPBE)"}, "reaction_energy_eV": {"rev-vdW-DF2": -1.98, "r²SCAN+rVV10": -2.3, "optB88-vdW": -1.87, "RPBE": -2.08, "range": "0.43 eV, 21% of their mean size (0.43 eV without RPBE)", "signs": "agree"}, "rates": {"about": "By transition-state theory, at kT/h over the highest in free energy of the top and the two sides, with no tunnelling, diffusion or count of equivalent paths. Where two fragments meet, a constant is per site, and is to be multiplied by both coverages. The adsorbate's atoms vibrate harmonically on a rigid slab, with imaginary modes and those under 50 cm⁻¹ raised to that, which understates the entropy of what is loosely bound.", "°C": [200, 300, 400], "forward": {"rev-vdW-DF2_zero_point_change_to_the_top_eV": 0.0, "rev-vdW-DF2_prefactor_over_the_top_at_300_°C_per_s": "2.1e+12", "log10_rate_constant_per_s": {"rev-vdW-DF2": [11.1, 11.3, 11.5], "r²SCAN+rVV10": [10.9, 11.2, 11.3], "optB88-vdW": [11.1, 11.3, 11.5], "RPBE": [11.2, 11.4, 11.5], "range": [0.3, 0.2, 0.2], "range_without_RPBE": [0.2, 0.1, 0.2]}}, "backward": {"rev-vdW-DF2_zero_point_change_to_the_top_eV": -0.02, "rev-vdW-DF2_prefactor_over_the_top_at_300_°C_per_s": "1.4e+13", "log10_rate_constant_per_s": {"rev-vdW-DF2": [-9.1, -5.2, -2.4], "r²SCAN+rVV10": [-12.7, -8.1, -4.9], "optB88-vdW": [-7.9, -4.2, -1.6], "RPBE": [-10.0, -5.9, -3.1], "range": [4.8, 3.9, 3.3], "range_without_RPBE": [4.8, 3.9, 3.3]}}}, "in_rev-vdW-DF2": {"apart": {"SiBr2CH3*": "Br to 3 Mo; Br to 2 Mo", "Br*": "Br to 3 Mo", "SiBrCH3*": "C to 1 Mo; H to 1 Mo; Si to 3 Mo"}, "along_the_path": {"before": {"eV_against_the_top_on_the_structures_mesh": -0.05, "parting_Si5–Br6_Å": 2.57, "bonded": "Br to 2 Mo (×2)"}, "top": {"eV_against_the_top_on_the_structures_mesh": 0.0, "parting_Si5–Br6_Å": 2.68, "bonded": "Br to 3 Mo; Br to 2 Mo"}, "after": {"eV_against_the_top_on_the_structures_mesh": -3.19, "parting_Si5–Br6_Å": 3.5, "bonded": "Si to 3 Mo; Br to 3 Mo (×2)"}}, "at_the_top": {"bonds_to_the_slab_Å": {"Br6–Mo(s)": [2.67, 2.77, 2.92], "Br7–Mo(s)": [2.7, 2.72]}, "own_bonds_Å": {"C1–H2": 1.1, "C1–H3": 1.1, "C1–H4": 1.1, "C1–Si5": 1.91, "Si5–Br6": 2.68, "Si5–Br7": 2.58}, "bader_charge_e": -0.64, "bader_charges_e": {"C1": -0.74, "H2": 0.02, "H3": 0.03, "H4": 0.02, "Si5": 1.13, "Br6": -0.55, "Br7": -0.55}, "work_function_eV": {"clean": 4.84, "with_it": 4.14}, "d_band_centre_of_the_bonded_atoms_when_clean_eV": -0.21, "largest_move_of_a_slab_atom_Å": 0.11, "wavenumbers_cm-1": "41i 31 41 71 76 116 120 134 162 181 199 217 612 670 697 1210 1380 1386 2913 2987 2996", "structure_Å": "C1 0.00 0.00 4.49; H2 0.54 0.72 5.13; H3 0.69 -0.35 3.70; H4 -0.28 -0.87 5.11; Si5 -1.58 0.83 3.82; Br6 -0.14 2.42 2.23; Br7 -2.04 -1.22 2.33; Mo(s) -1.63 1.74 -0.01; Mo(s) 1.20 1.61 0.06; Mo(s) 0.20 4.27 -0.01; Mo(s) -3.47 -0.85 0.07; Mo(s) -0.65 -0.97 0.01"}}, "notes": ["Past the top further bonds part, to give SiCH3* + 2 Br*, so the path doesn't end at the equation's products, and any backward rate follows only from detailed balance."], "run_times": ["a search for a fragment's poses with the learned potential PET-MAD (71 atoms): 361 s on 16 vCPUs (Intel Xeon).", "a search for a step's saddles with the learned potential PET-MAD (71 atoms): 1,009 s on 16 vCPUs (Intel Xeon).", "rev-vdW-DF2 search for a saddle and its ends in our DFT code, with the learned potential PET-MAD choosing the steps, 2 runs (71 atoms): 690 to 2,749 s each on 16 vCPUs (Intel Xeon).", "rev-vdW-DF2 relaxation of a slab in our DFT code (64 atoms): 29 s on 16 vCPUs (AMD EPYC).", "rev-vdW-DF2 single point on a slab in our DFT code, with a search for lower electronic states, 3 runs (64 to 71 atoms): 20 to 599 s each on 16 vCPUs (AMD EPYC, Intel Xeon).", "r²SCAN+rVV10 single point on a slab in our DFT code, with a search for lower electronic states, 2 runs (64 to 71 atoms): 166 s each on 16 vCPUs (AMD EPYC).", "optB88-vdW single point on a slab in our DFT code, with a search for lower electronic states, 2 runs (64 to 71 atoms): 41 to 186 s each on 16 vCPUs (AMD EPYC, Intel Xeon).", "RPBE single point on a slab in our DFT code, with a search for lower electronic states, 2 runs (64 to 71 atoms): 45 to 94 s each on 16 vCPUs (AMD EPYC, Intel Xeon).", "searches for saddles and their ends with a learned potential, and not DFT (71 atoms): 27 s on one shared H100.", "rev-vdW-DF2 force constants of an adsorbate by finite differences in our DFT code, 2 runs (71 atoms): 759 to 1,460 s each on 16 vCPUs (Intel Xeon)."]}